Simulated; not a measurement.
{"formula": "La3Al", "space_group": "Pmmn", "property": "plasma frequency and Fermi velocity", "method": {"name": "r²SCAN", "program": "The DFT code and BoltzTraP2 26.3.1", "known_error": "In our tests on 28 metals, its plasma frequencies missed the measured ones by 13% in the median and were mostly too high, most of all in the magnets Fe and FeSn, at 1.7 and 2.6 times the measured."}, "notes": ["BoltzTraP2 interpolated the bands from 1001 irreducible k-points. The sums over the Fermi surface are at 300 K, without spin–orbit coupling. The plasma frequency is Drude's, unscreened. All electrons are taken to have one mean free path λ, which isn't calculated. Correlations that make electrons heavier are left out."], "caution": "The crystal's structure or ground state is in some doubt; see the notes after the results.", "structure": {"origin_choice": 2, "cell": {"a": 5.464, "b": 7.151, "c": 6.287}, "sites": [["La", "2a", 0.25, 0.25, 0.1154], ["La", "4e", 0.25, 0.0027, 0.6889], ["Al", "2b", 0.25, 0.75, 0.1856]], "relaxed_in": "r²SCAN", "starting_structure": "a calculated one from the Alexandria database"}, "values": {"plasma_frequency_eV": 3.29, "rms_fermi_velocity_1e5_m_per_s": 3.38, "resistivity_times_mean_free_path_1e-16_ohm_m2": 16.5, "lowest_plasma_frequency_eV": 2.87, "highest_plasma_frequency_eV": 3.79, "resistivity_times_mean_free_path_along_best_axis_1e-16_ohm_m2": 12.9, "resistivity_times_mean_free_path_along_worst_axis_1e-16_ohm_m2": 21.8}, "ground_state": {"method": "r²SCAN", "program": "dft", "energy_above_hull_meV_per_atom": 26, "magnetic_order": "none"}, "notes_on_the_results": {"notes": ["The plasma frequency is 3.79 eV along b, 3.15 along c and 2.87 along a, with a root mean square of 3.29. On their own k-mesh, these sums have 1.12 states per eV and atom at the Fermi level.", "The resistivity times λ is 12.9 × 10⁻¹⁶ Ω m² along b, 17.1 along c and 21.8 along a, with a harmonic mean of 16.5.", "The remaining notes are on the crystal's structure and ground state.", "The crystal lies 26 meV per atom above another structure of this formula, one from the Materials Project in space group P6_3/mmc."]}, "run_times": {"this_property": ["r²SCAN single point with band energies (8 atoms, 180 k-points, bands at 63 k-points): 25 s on 4 vCPUs (Intel Xeon).", "r²SCAN single point with band energies, 6 runs (8 atoms, 180 k-points): from 6 s (bands at 160 k-points) to 26 s (bands at 320 k-points) on 16 vCPUs, summing to 82 s.", "BoltzTraP2, band interpolation and Boltzmann transport, 4 runs (8 atoms, 8 bands): from 2 s (63 irreducible k-points) to 7 s (1,001 irreducible k-points) on 4 vCPUs (Intel Xeon), summing to 15 s.", "Together these used 25 vCPU-minutes."]}}